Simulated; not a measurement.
{"formula": "Ca12Be17O29", "space_group": "F-43m", "property": "Bader charges", "method": {"name": "r²SCAN, with Bader's analysis of the density", "program": "our DFT code", "known_error": "In our tests on over 100 crystals, our DFT code's and VASP's mean charges of an element differed by 0.01 e in the median, and by about 0.3 e at most, in perchlorates, where our DFT code's match a calculation with all the electrons."}, "notes": ["Sites are numbered by element in the order of the structure's list, and are given only where an element's atoms differ by 0.05 e or more.", "A Bader charge is not an oxidation state: in a salt it's usually smaller, and in an alloy it also counts how the atoms share the space.", "Our own script averages the atoms' charges, and gives any maximum of the density on a bond between two like atoms of a non-metal or metalloid to those atoms.", "The remaining notes are on the crystal's structure and ground state.", "The gap in r²SCAN is typically 20 to 30% too narrow, by our tests."], "structure": {"cell": {"a": 13.969}, "sites": [["Ca", "24f", 0.2065, 0, 0], ["Ca", "24g", 0.504, 0.25, 0.25], ["Be", "4a", 0, 0, 0], ["Be", "16e", 0.1744, 0.1744, 0.1744], ["Be", "16e", 0.3435, 0.3435, 0.3435], ["Be", "16e", 0.6585, 0.6585, 0.6585], ["Be", "16e", 0.8623, 0.8623, 0.8623], ["O", "4c", 0.25, 0.25, 0.25], ["O", "16e", 0.9309, 0.9309, 0.9309], ["O", "48h", 0.1135, 0.1135, 0.2508], ["O", "48h", 0.1142, 0.1142, 0.7493]], "relaxed_in": "r²SCAN", "starting_structure": "a measured one from the Crystallography Open Database"}, "values": {"mean_charges_e": {"Ca": 1.59, "Be": 1.75, "O": -1.68}, "charges_of_unlike_sites_e": {"O1": -1.75, "O2": -1.65, "O3": -1.69, "O4": -1.68}, "mean_basin_volumes_Å3": {"Ca": 11.7, "Be": 1.5, "O": 16.3}}, "ground_state": {"method": "r²SCAN", "program": "our DFT code", "energy_above_hull_meV_per_atom": 21, "magnetic_order": "none"}, "notes_on_the_results": {"notes": ["The basins leave out 7% of the cell, where the density is under 0.001 electrons per bohr³."]}, "run_times": {"this_property": ["Our DFT code, r²SCAN single point with Bader charges (58 atoms, 4×4×4 k-mesh): 25 s on 16 vCPUs (AMD EPYC)."]}}